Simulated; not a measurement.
{"material": "amorphous Sb₁₈Te₅₂Se₃₀", "nominal_atomic_percent": {"Sb": 18.0, "Se": 30.0, "Te": 52.0}, "how_its_cells_were_made": "A learned potential (a NEP) cooled 6 melts of about 100 atoms (starting temperature 1200 K) at 0.7 K/ps, under 0.3 GPa, and another, PET-MAD, annealed them. VASP, in r²SCAN+rVV10 without spin, then relaxed each glass's atoms and volume at 0 K. The melts were cooled under a load, which was chosen to bring six trial glasses near their measured densities. So fast a quench leaves more disorder than a real glass has, and the composition may really crystallise or unmix.", "cell": "Number 1 of 6. One cell's values scatter about the glass's.", "atoms_in_the_cell": {"Sb": 18, "Se": 30, "Te": 52}, "structure": {"method": "A learned potential's quench, last relaxed in r²SCAN+rVV10 by our DFT code.", "cubic_cell_side_angstrom": 15.02, "positions_angstrom": {"Sb": [[4.03, 0.95, 7.42], [0.79, 10.33, 6.52], [5.95, 14.28, 10.44], [12.78, 1.67, 6.32], [1.74, 2.7, 10.45], [6.44, 3.23, 1.12], [5.82, 2.94, 12.35], [12.19, 5.29, 5.69], [5.15, 0.9, 3.46], [1.09, 2.07, 4.3], [14.7, 0.64, 0.99], [6.97, 10.33, 12.88], [2.47, 4.04, 14.15], [1.3, 7.37, 11.23], [5.52, 6.98, 13.19], [2.32, 13.41, 4.56], [12.4, 3.56, 1.9], [2.08, 7.58, 0.32]], "Se": [[1.45, 0.23, 6.23], [15.01, 3.19, 1.5], [0.82, 0.9, 13.68], [5.83, 8.96, 14.86], [4.61, 2.03, 14.67], [3.88, 5.66, 0.66], [2.34, 0.53, 2.61], [13.75, 0.83, 4.03], [10.87, 3.05, 5.2], [4.84, 11.62, 12.0], [0.55, 6.05, 13.92], [4.43, 2.64, 5.24], [14.26, 3.81, 6.54], [8.32, 1.47, 1.39], [7.51, 4.26, 14.02], [0.44, 6.33, 2.3], [3.24, 8.32, 12.8], [4.94, 13.74, 4.83], [2.38, 11.23, 14.57], [11.65, 8.87, 6.51], [9.9, 14.85, 12.6], [11.66, 3.24, 14.43], [2.78, 3.13, 8.12], [7.6, 4.88, 10.9], [3.74, 4.63, 11.88], [0.02, 4.63, 10.14], [6.17, 1.58, 9.19], [6.84, 8.31, 11.26], [2.66, 12.12, 6.96], [14.38, 7.68, 5.81]], "Te": [[11.32, 5.59, 8.47], [14.95, 12.22, 14.99], [5.98, 11.5, 8.05], [12.18, 12.82, 1.58], [8.07, 11.75, 9.85], [1.38, 6.92, 4.6], [12.46, 6.41, 2.12], [9.82, 2.73, 8.21], [9.51, 2.83, 10.92], [9.68, 5.72, 1.9], [2.59, 6.58, 8.74], [14.49, 13.92, 12.74], [2.57, 14.15, 9.61], [14.52, 10.14, 2.7], [8.95, 6.92, 7.84], [12.59, 1.59, 11.06], [3.7, 11.95, 1.6], [6.06, 10.32, 3.94], [7.16, 4.45, 4.91], [5.86, 13.09, 15.02], [4.16, 10.26, 9.9], [14.97, 0.54, 9.62], [5.27, 6.44, 5.56], [10.89, 13.96, 9.91], [13.73, 9.61, 13.16], [11.02, 9.71, 0.22], [9.19, 6.35, 4.58], [13.65, 3.83, 12.29], [8.19, 13.04, 1.51], [10.48, 9.85, 4.33], [2.08, 9.68, 3.45], [10.14, 8.13, 11.44], [13.92, 12.68, 3.83], [9.67, 7.55, 14.1], [8.3, 0.36, 7.38], [8.64, 10.32, 1.84], [5.43, 7.74, 3.13], [14.35, 10.41, 9.01], [3.7, 0.17, 12.0], [3.11, 8.82, 7.29], [8.09, 10.2, 5.92], [11.76, 12.67, 7.54], [10.24, 10.29, 8.26], [7.02, 5.0, 8.47], [10.22, 14.14, 5.68], [8.06, 1.15, 3.98], [12.85, 7.53, 11.52], [10.35, 12.37, 13.7], [11.91, 0.73, 0.32], [12.18, 11.81, 11.55], [1.14, 10.39, 11.07], [7.36, 14.99, 12.88]]}}, "density": {"method": "The volume that VASP's r²SCAN+rVV10 gave after the learned potential's quench.", "known_error": "It was about 4% under the measured density in 32 chalcogenide glasses and films.", "g_per_cm3": 5.49}, "thermal_conductivity": {"method": "Calculated by the harmonic theory of Allen and Feldman, in r²SCAN+rVV10 without spin, by our plane-wave PAW DFT code. That relaxed the cell's atoms again at its volume, to 0.003 eV/Å, and found its force constants by perturbation theory, at 300 eV and Γ. They were interpolated to 4×4×4 wavevectors. The long-ranged forces of the Born charges are left out in this cell, where the filled and empty levels at that k-point, which may be a defect's, lie within 0.5 eV, and the levels there are smeared by 0.05 eV. A mode's diffusivity sums its couplings to the others by the heat flux, and we gave that sum's delta function a Gaussian's standard deviation of 0.28 meV, which is four spacings of the lower half of the modes. The modes have Bose–Einstein statistics, and the structure is frozen at every temperature. Anharmonicity, the long free paths of sound waves, any electrons' heat and a film's interfaces are left out.", "known_error": "It usually reads low, and it failed its check on changes. For about 35 chalcogenide glasses and films at room temperature, it gave a median of about 0.75 of the measured value, and 0.6 to 1.15 for eight in ten. Most bulk selenides read about 0.7, as did Ge₂Sb₂Te₅, the best-measured film, while one laboratory's films and two Te-rich glasses mostly read high. It followed the changes among bulk Ge–Ga–Se glasses, but among like tellurides it did worse than assuming none. Other temperatures are unchecked, and many such glasses soften or crystallise below 600 K.", "cautions": ["Some of these results are doubtful; see the notes after them."], "at_300_k_w_per_m_k": 0.153, "along_x_y_and_z_at_300_k_w_per_m_k": [0.155, 0.149, 0.155], "by_temperature_w_per_m_k": {"100 K": 0.144, "150 K": 0.149, "200 K": 0.151, "250 K": 0.152, "300 K": 0.153, "400 K": 0.154, "500 K": 0.154, "600 K": 0.154}, "notes_on_the_results": {"cautions": ["In this cell, some interpolated modes away from Γ are imaginary, and are left out."]}}, "run_times": ["r²SCAN+rVV10 relaxation, perturbation theory and Allen–Feldman sums in our DFT code (100 atoms): 2,988 s on 16 vCPUs (AMD EPYC)."]}